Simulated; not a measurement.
{"film": "amorphous In–Ga–Zn oxide (In:Ga:Zn = 1:3:2)", "defect": "one added H", "method": "Plane-wave PAW DFT in VASP 6.6.1, with the potentials In_d, Ga_d_GW, Zn, O and H, at 450 eV, in a periodic amorphous cell of about 72 metal atoms, made self-consistent at the one k-point (¼, ¼, ¼). Each run begins with a rough one in PBEsol, which in a charged cell gives a BRMIX warning, as it starts from neutral atoms. Every run is a single point at a structure that r²SCAN relaxed in our DFT code, in a cell that a learned potential had quenched. A defect's structure is a minimum from a search about one site. It needn't be the lowest there, nor its charge the stable one. The cell has one defect for about 100 O, and a uniform background cancels any charge. Its O are matched to the perfect film's by the least movement, which also names any vacant site, and a distance from the defect is from the nearest of that site and its H. The O K edge is the absorption of X-rays by one O's 1s electron, in the dipole approximation, as the mean of three polarisations. The cell is made self-consistent, without spin, with a whole 1s electron or half of one taken from that O and from the cell, in the meta-GGA r²SCAN or LAK. With that density held, the empty levels are found at four special k-points. A line's energy is its level, plus the cost in total energy of the whole hole in the same functional, plus one constant for each method, which puts crystalline ZnO's highest peak at 537.6 eV, the median of seven published spectra, which span 1.1 eV. Lines are Gaussians, 1 eV wide at half height, and there are no vibrations or excitations of a second electron. Everything is for 528 to 548 eV. The edge is where the cross-section first reaches 0.25 Mb, the mean energy is weighted by it, and a peak is a maximum that stands out by 3% of the highest. An initial-state shift is the depth of r²SCAN's 1s level with no hole, less the mean in the perfect cell. For that, the levels of the half of the atoms that lie furthest from the defect are aligned with the perfect cell's. The O is the hydroxyl's, or at a vacancy the one within 4 Å whose level the vacancy changes most, up or down. It's compared with the O at the same site of the perfect film. A film's spectrum would be the mean over all its O. The initial-state shifts aren't corrected for the charged defect's periodic images or background. In, Ga and Zn count as bonded to O within 2.65, 2.35 and 2.5 Å, and to H within 2.45, 2.2 and 2.25, and H to O within 1.3.", "film's_making": "The film is modelled by 8 cubic, periodic and stoichiometric cells of 168 atoms, with no surface and no hydrogen of their own. A learned potential cooled each from a melt, at 10 K/ps from 1,900 to 700 K, at no pressure. r²SCAN relaxed the cells to zero pressure, though a cube keeps a shear stress of about 1 GPa, and aged them: it put a vacancy (neutral, and +2) or a proton at each O, or a hydride beside each metal atom, relaxed, undid that and relaxed again, and kept any form that was over 0.04 eV lower with no O–O or metal–metal bond. A wider search can still find lower ones. A sputtered or ALD film isn't made so, and its structure may differ.", "known_errors": "At three sites in r²SCAN with a whole hole, a 3×3×3 mesh in place of the four k-points changed the cross-section by 1% on average, and moved the edge and peaks by at most 0.1 eV, though a faint peak can come or go. No larger cell was tried, and no second code has repeated a spectrum.", "lab_check": "Six measured peaks of crystalline β-Ga₂O₃, In₂O₃ and Mg(OH)₂ were compared with our nearest ones. On the scale that we had fixed beforehand, from the highest peaks of ZnO and MgO, r²SCAN's with a whole hole were 1.0 eV off on average, or 30% of the peaks' spacing, which misses our bar of 15%. That matched different peaks of MgO, so after seeing the spectra we set the scale here on ZnO alone. On it the miss is 0.5 eV (15%) with a whole hole in either functional, which is no fresh test. Half a hole does as well on the oxides, but gives no separate first peak in the hydroxide. The heights weren't checked, and we found no measured spectrum of a film like these or of a defect.", "series": "O K edges: added H atoms in amorphous In–Ga–Zn oxide (In:Ga:Zn = 1:3:2)", "cell": {"name": "cell 6, site 142", "atoms_with_no_defect": "In12 Ga36 Zn24 O96", "side_Å": 12.77, "film's_density_g/cm³": 5.48}, "charge": "+1", "hydrogen_is": "a hydroxyl", "atoms_within_4_Å_of_the_defect_or_described_below,_by_their_numbers_in_this_cell,_xyz_in_Å": "H 168: 0.00 0.00 0.00; O 87: 0.96 -0.27 -0.11; O 121: -1.64 0.26 0.23; Zn 54: 0.57 -1.70 -1.39; Ga 27: 1.57 -0.22 1.67; O 140: 0.00 -0.31 2.62; Zn 49: -1.73 2.14 -0.39; O 104: 1.26 1.86 1.65; O 142: -0.03 2.56 -1.23; Ga 29: -1.93 -0.20 2.12; O 81: -1.19 -1.47 -2.18; Ga 30: 1.37 2.64 -0.02; Ga 28: -2.97 -0.53 -0.86; Zn 56: -0.45 2.28 2.59; O 112: 1.94 -1.08 -2.77; O 113: 1.70 -2.17 2.29; O 88: 0.71 -3.46 -0.63; O 153: 2.93 2.24 -0.89; Ga 45: -0.05 -2.13 3.20; Ga 13: -1.60 -0.25 -3.52; O 133: -1.89 -2.02 2.71; O 98: 3.41 0.05 1.87; O 126: -3.33 -2.10 0.07; Zn 71: 3.41 -1.23 -1.56; O 119: -3.02 0.34 -2.53; Ga 32: 0.24 2.50 -3.06; O 154: -1.39 3.54 1.21", "about_this_form": ["The film doesn't go back once this defect is undone, so its changes include a lasting rearrangement."], "O": "atom 87", "is": "a hydroxyl's O", "neighbours_(and_how_many_O_each_metal_has)": "Ga at 1.88 Å (5 O), Zn at 1.96 Å (4 O); H at 1.002 Å", "from_the_defect_Å": 1.0, "in_the_perfect_film": "Ga at 1.89 Å (5 O), Ga at 1.90 Å (4 O), Zn at 1.95 Å (4 O), Zn at 2.32 Å (5 O)", "moved_from_there_Å": 0.59, "initial-state_shift_in_r²SCAN_eV": 0.49, "of_which_the_change_from_the_perfect_film_eV": 0.03, "absorption_in_the_perfect_film": {"cross-section_in_Mb_at_every_0.5_eV_from_528_eV": {"r²SCAN, whole hole": "0.00 0.00 0.00 0.00 0.00 0.00 0.00 0.01 0.03 0.12 0.28 0.48 0.70 0.93 1.13 1.21 1.19 1.15 1.05 1.03 1.05 1.03 0.91 0.74 0.59 0.46 0.38 0.35 0.35 0.36 0.33 0.29 0.28 0.29 0.28 0.29 0.31 0.31 0.33 0.32 0.31", "r²SCAN, half a hole": "0.00 0.00 0.00 0.00 0.00 0.00 0.01 0.02 0.07 0.16 0.28 0.39 0.52 0.70 0.90 1.02 1.13 1.18 1.20 1.28 1.37 1.39 1.28 1.11 0.87 0.68 0.55 0.51 0.51 0.48 0.42 0.38 0.36 0.35 0.35 0.36 0.36 0.37 0.37 0.35 0.35", "LAK, whole hole": "0.00 0.00 0.00 0.00 0.00 0.00 0.00 0.01 0.04 0.14 0.31 0.51 0.72 0.92 1.11 1.18 1.15 1.09 0.99 0.99 1.01 0.98 0.87 0.71 0.56 0.44 0.37 0.35 0.34 0.35 0.32 0.29 0.28 0.29 0.28 0.29 0.30 0.30 0.32 0.31 0.30"}, "peaks_in_eV_(and_Mb)": {"r²SCAN, whole hole": "535.5 (1.21)", "r²SCAN, half a hole": "538.3 (1.40)", "LAK, whole hole": "535.4 (1.18)"}, "edge_eV": {"r²SCAN, whole hole": 532.91, "r²SCAN, half a hole": 532.89, "LAK, whole hole": 532.84}, "mean_energy_eV": {"r²SCAN, whole hole": 538.61, "r²SCAN, half a hole": 539.06, "LAK, whole hole": 538.57}}, "absorption_with_the_defect": {"cross-section_in_Mb_at_every_0.5_eV_from_528_eV": {"r²SCAN, whole hole": "0.00 0.00 0.00 0.00 0.00 0.00 0.00 0.00 0.00 0.01 0.05 0.13 0.24 0.38 0.52 0.67 0.87 0.97 1.03 1.22 1.39 1.63 1.77 1.47 1.06 0.83 0.67 0.57 0.51 0.40 0.31 0.26 0.24 0.24 0.26 0.27 0.29 0.27 0.24 0.25 0.30", "r²SCAN, half a hole": "0.00 0.00 0.00 0.00 0.00 0.00 0.00 0.00 0.01 0.04 0.08 0.14 0.21 0.27 0.36 0.48 0.62 0.69 0.71 0.82 1.01 1.20 1.39 1.42 1.45 1.60 1.55 1.37 1.06 0.71 0.51 0.42 0.37 0.36 0.35 0.36 0.35 0.30 0.29 0.32 0.34", "LAK, whole hole": "0.00 0.00 0.00 0.00 0.00 0.00 0.00 0.00 0.00 0.01 0.05 0.12 0.23 0.37 0.49 0.64 0.86 1.00 1.06 1.21 1.34 1.58 1.75 1.45 1.02 0.81 0.66 0.55 0.50 0.41 0.31 0.26 0.24 0.23 0.25 0.27 0.28 0.26 0.24 0.25 0.29"}, "peaks_in_eV_(and_Mb)": {"r²SCAN, whole hole": "538.9 (1.77)", "r²SCAN, half a hole": "540.6 (1.61)", "LAK, whole hole": "538.9 (1.75)"}, "edge_eV": {"r²SCAN, whole hole": 534.03, "r²SCAN, half a hole": 534.33, "LAK, whole hole": 534.07}, "mean_energy_eV": {"r²SCAN, whole hole": 539.37, "r²SCAN, half a hole": 540.21, "LAK, whole hole": 539.36}}, "change_from_the_perfect_film_eV": {"edge": {"r²SCAN, whole hole": 1.13, "r²SCAN, half a hole": 1.44, "LAK, whole hole": 1.23}, "mean energy": {"r²SCAN, whole hole": 0.76, "r²SCAN, half a hole": 1.15, "LAK, whole hole": 0.79}}, "run_times": ["r²SCAN ground state, with core levels and field gradients, in VASP, 2 runs (168 to 169 atoms): 760 to 1,169 s each on 16 vCPUs (AMD EPYC).", "r²SCAN single point with a core hole, and its absorption at that density, in VASP, 2 runs (168 to 169 atoms): 2,412 to 2,847 s each on 16 vCPUs (AMD EPYC).", "r²SCAN single point with half a core hole, and its absorption at that density, in VASP, 2 runs (168 to 169 atoms): 2,857 to 2,951 s each on 16 vCPUs (AMD EPYC).", "LAK single point with a core hole, and its absorption at that density, in VASP, 2 runs (168 to 169 atoms): 2,360 to 2,415 s each on 16 vCPUs (AMD EPYC, Intel Xeon).", "LAK ground state, with core levels and field gradients, in VASP, 2 runs (168 to 169 atoms): 613 to 1,204 s each on 16 vCPUs (AMD EPYC, Intel Xeon)."]}